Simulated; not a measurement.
{"formula": "Sc4SnSbN2", "space_group": "P-6m2", "property": "orbital make-up of the electronic states", "method": {"name": "r²SCAN, with Löwdin's projections of the states", "program": "our DFT code", "known_error": "In our tests on 61 crystals, our DFT code and VASP agreed within 0.05 eV on a centre and 1 point on a share nine times in ten, but another choice of orbitals often changes a share by 10 to 60% of itself, and typically moves a centre by 0.1 eV, or by 0.3 for an early metal's d and 0.7 for a metal's p."}, "notes": ["Our DFT code projects the states on free atoms' orbitals, made orthogonal by Löwdin's method, and our own script averages over energy, so counts and shares are approximate.", "A shell's centre is the mean energy of the middle 80% of its filled states, over all its element's atoms, and its marks are the means around their 10% and 90% points. Its count includes its share of the bonds, so a formally empty shell has one too.", "What a shell has below the lowest energy that is counted, as in the 2s bands of N, O and F, is left out, so its count can be short.", "Energies are from the Fermi level, and states are counted down to −12 eV, or −17 for Sn 5s and Sb 5s. A shell may have gaps between its marks, so its centre is a mean and needn't be a level. Weight in a distant band can pull a mark far out, and the centre too.", "Densities of states are of both spins, and are converged to about 5%, except beside narrow peaks and in dips. Those at the Fermi level are averaged over about 0.1 eV, so beside a steep edge they take in its tail.", "The rest of the states lies in shells that aren't named, such as most elements' outer s, or in no orbital, as between the atoms. Most metals' empty p shells aren't projected on, so their neighbours' counts and shares take in part of that weight.", "The d shell of Sc is wide enough to take in part of the neighbours' states, so its weight in the filled states and at the Fermi level can be too high.", "These states are calculated without spin–orbit coupling, which would split Sb 5p and Sn 5p."], "structure": {"cell": {"a": 3.318, "c": 14.183}, "sites": [["Sc", "2g", 0, 0, 0.3352], ["Sc", "2h", "1/3", "2/3", 0.1698], ["Sn", "1a", 0, 0, 0], ["Sb", "1d", "1/3", "2/3", 0.5], ["N", "2i", "2/3", "1/3", 0.2533]], "relaxed_in": "r²SCAN", "starting_structure": "a calculated one from the Open Quantum Materials Database"}, "values": {"filled_shells": {"Sc 3d": {"electrons_per_atom": 1.8, "centre_eV": -2.75, "lower_mark_eV": -5.5, "upper_mark_eV": -0.3}, "Sn 5s": {"electrons_per_atom": 1.5, "centre_eV": -7.5, "lower_mark_eV": -10.0, "upper_mark_eV": -3.5}, "Sn 5p": {"electrons_per_atom": 2.9, "centre_eV": -2.9, "lower_mark_eV": -7.0, "upper_mark_eV": -1.2}, "Sb 5s": {"electrons_per_atom": 1.6, "centre_eV": -10.15, "lower_mark_eV": -12.2, "upper_mark_eV": -5.9}, "Sb 5p": {"electrons_per_atom": 3.6, "centre_eV": -3.74, "lower_mark_eV": -6.7, "upper_mark_eV": -1.3}, "N 2p": {"electrons_per_atom": 4.2, "centre_eV": -4.38, "lower_mark_eV": -5.3, "upper_mark_eV": -3.7}}, "states_at_the_fermi_level_per_eV_per_atom": 0.52, "mean_states_per_eV_per_atom_in_ranges_from_the_fermi_level": {"−1.5 to 0 eV": 0.29, "−0.3 to 0 eV": 0.41, "0 to 0.3 eV": 0.46, "0 to 1.5 eV": 0.53}, "shares_at_the_fermi_level_percent": {"Sc 3d": 76, "Sb 5p": 11, "Sn 5p": 4, "N 2p": 2, "the rest": 5}, "states_at_the_fermi_level_per_eV_per_atom_of_its_element": {"Sc 3d": 0.79, "Sn 5s": 0.017, "Sn 5p": 0.17, "Sb 5s": 0.021, "Sb 5p": 0.48, "N 2p": 0.045}}, "ground_state": {"method": "r²SCAN", "program": "our DFT code", "energy_above_hull_meV_per_atom": 138, "magnetic_order": "none"}, "notes_on_the_results": {"notes": ["Within 1.5 eV of the Fermi level the density of states, per eV and atom and averaged over about 0.1 eV, is highest (0.76) at +1.35 eV. Within 1.5 eV of the Fermi level it is lowest (0.14) at −1.40 eV."]}, "run_times": {"this_property": ["Our DFT code, r²SCAN single point with density of states (8 atoms, 432 k-points, 2,645-point k-mesh for the density of states): 76 s on 4 vCPUs (Intel Xeon)."]}}